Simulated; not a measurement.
{"formula": "Gd3SbO7", "space_group": "Cmcm", "property": "band gap", "method": {"name": "HSE06, without phonons or spin–orbit coupling, but for the values that name the coupling", "program": "dft"}, "notes": ["That is with the moments along c, and is only an estimate, since a magnet's band edges may be other states in the two methods.", "Coordinates of k are in the reciprocal axes of the conventional cell.", "The remaining notes are on the crystal's structure and ground state.", "r²SCAN can choose the wrong magnetic order, or give one to a crystal that really has none."], "caution": "The crystal's structure or ground state is in some doubt; see the notes after the results.", "values": {"band_gap_eV": 4.63, "gap_type": "indirect", "valence_top_at": "zone-boundary point k = (0, 1, 0)", "conduction_bottom_at": "Γ", "least_direct_gap_eV": 4.94, "least_direct_gap_at": "Γ", "band_gap_with_spin_orbit_eV": 4.62}, "structure": {"cell": {"a": 7.505, "b": 10.64, "c": 7.556}, "sites": [["Gd", "4a", 0, 0, 0], ["Gd", "8g", 0.2343, 0.2659, 0.25], ["Sb", "4b", 0, 0.5, 0], ["O", "4c", 0, 0.1364, 0.25], ["O", "4c", 0, 0.4351, 0.25], ["O", "4c", 0, 0.8706, 0.25], ["O", "16h", 0.1939, 0.3765, 0.5296]], "relaxed_in": "r²SCAN", "starting_structure": "a calculated one from the Materials Project"}, "ground_state": {"method": "r²SCAN", "program": "dft", "energy_above_hull_meV_per_atom": 0, "band_gap_eV": 3.58, "band_gap_with_spin_orbit_eV": 3.57, "magnetic_order": "antiferromagnetic", "kind_of_order_is_decided_in_this_method": false}, "notes_on_the_results": {"notes": ["The gap with spin–orbit coupling is HSE06's, less the 0.01 eV that the coupling takes from the gap in r²SCAN on this structure.", "The remaining notes are on the crystal's structure and ground state.", "The magnetic order is undecided, since the lowest states are too close to rank with confidence."], "on_the_method": {"known_error": "In our tests on crystals other than halides to which it gave 4 to 6 eV, HSE06 missed 14 measured band gaps by 0.4 eV on average, nearly always too narrow, and 28 edges of absorption by as much, either way."}}, "run_times": {"this_property": ["HSE06 single point with band energies (22 atoms, 3×3×3 k-mesh, bands at 6 k-points, spin-polarised): 3.8 min on 16 vCPUs (Intel Xeon)."]}}